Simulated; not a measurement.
{"formula": "TmCoSn", "space_group": "Pnma", "property": "plasma frequency and Fermi velocity", "method": {"name": "r²SCAN", "program": "Our DFT code and BoltzTraP2 26.3.1", "known_error": "In our tests on 28 metals, its plasma frequencies missed the measured ones by 13% in the median and were mostly too high, most of all in the magnets Fe and FeSn, at 1.7 and 2.6 times the measured."}, "notes": ["BoltzTraP2 interpolated the bands from 4860 irreducible k-points. The sums over the Fermi surface are at 300 K, without spin–orbit coupling. The plasma frequency is Drude's, unscreened. All electrons are taken to have one mean free path λ, which isn't calculated. Correlations that make electrons heavier are left out.", "These are the figures of the magnetic order that is given, and can change much with that order.", "The remaining notes are on the crystal's structure and ground state.", "Tm is calculated as trivalent, with its 4f electrons held in the core, so their moment and levels are left out. Its PAW file is pslibrary's, regenerated with an added f projector that was set by agreement with VASP.", "r²SCAN puts the magnetic metals Cr, Fe and Co too low in energy beside many of their compounds, so one that has been made can seem unstable, most of all where that element is among its competing phases.", "The ground state's values with spin–orbit coupling are our DFT code's without it, plus the changes that VASP finds in r²SCAN, since our DFT code can't add it with our PAW files that hold 4f electrons in the core.", "r²SCAN can give a metal moments that are too large, or that the real one lacks, and can choose the wrong order."], "caution": "The crystal's structure or ground state is in some doubt; see the notes after the results.", "structure": {"cell": {"a": 7.197, "b": 4.545, "c": 7.403}, "sites": [["Tm", "4c", 0.0227, 0.25, 0.2146], ["Co", "4c", 0.3418, 0.25, 0.9345], ["Sn", "4c", 0.2118, 0.25, 0.6024]], "relaxed_in": "r²SCAN", "starting_structure": "a calculated one from the Materials Project"}, "values": {"plasma_frequency_eV": 1.6, "rms_fermi_velocity_1e5_m_per_s": 1.95, "resistivity_times_mean_free_path_1e-16_ohm_m2": 41.2, "lowest_plasma_frequency_eV": 1.51, "highest_plasma_frequency_eV": 1.67, "resistivity_times_mean_free_path_along_best_axis_1e-16_ohm_m2": 40.6, "resistivity_times_mean_free_path_along_worst_axis_1e-16_ohm_m2": 41.9}, "ground_state": {"method": "r²SCAN", "program": "our DFT code", "energy_above_hull_meV_per_atom": 14, "magnetic_order_without_4f_moments": "antiferromagnetic"}, "notes_on_the_results": {"notes": ["The plasma frequency is 1.67 eV along b, 1.61 along c and 1.51 along a, with a root mean square of 1.60. On their own k-mesh, these sums have 0.52 states per eV and atom at the Fermi level.", "The resistivity times λ is 40.6 × 10⁻¹⁶ Ω m² along c, 41.3 along b and 41.9 along a, with a harmonic mean of 41.2.", "The remaining notes are on the crystal's structure and ground state.", "Learned potentials relaxed some other structures of this formula and put them higher, and DFT didn't calculate them, so one may still be lower.", "A non-collinear magnetic order, of which none was calculated, is likely to be lower."]}, "run_times": {"this_property": ["Our DFT code, r²SCAN single point with band energies, 18 runs (12 atoms, 350 k-points, spin-polarised): from 41 s (bands at 250 k-points) to 87 s (bands at 576 k-points) on 16 vCPUs (AMD EPYC), summing to 21 min.", "BoltzTraP2, band interpolation and Boltzmann transport, 4 runs (12 atoms): from 3 s (12 bands, 91 irreducible k-points) to 17 s (14 bands, 1,727 irreducible k-points) on 4 vCPUs (AMD EPYC), summing to 28 s.", "BoltzTraP2, band interpolation and Boltzmann transport (12 atoms, 14 bands, 4,860 irreducible k-points): 58 s on 32 vCPUs (AMD EPYC).", "Together these used 6.1 vCPU-hours."]}}